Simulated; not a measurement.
{"formula": "Ag4Au4In", "space_group": "I4/mmm", "property": "plasma frequency and Fermi velocity", "method": {"name": "r²SCAN", "program": "The DFT code and BoltzTraP2 26.3.1", "known_error": "In our tests on 28 metals, its plasma frequencies missed the measured ones by 13% in the median and were mostly too high, most of all in the magnets Fe and FeSn, at 1.7 and 2.6 times the measured."}, "notes": ["BoltzTraP2 interpolated the bands from 2112 irreducible k-points. The sums over the Fermi surface are at 300 K, without spin–orbit coupling. The plasma frequency is Drude's, unscreened. All electrons are taken to have one mean free path λ, which isn't calculated. Correlations that make electrons heavier are left out."], "values": {"plasma_frequency_eV": 7.27, "rms_fermi_velocity_1e5_m_per_s": 11.6, "resistivity_times_mean_free_path_1e-16_ohm_m2": 11.3, "lowest_plasma_frequency_eV": 7.19, "highest_plasma_frequency_eV": 7.43, "resistivity_times_mean_free_path_along_best_axis_1e-16_ohm_m2": 10.4, "resistivity_times_mean_free_path_along_worst_axis_1e-16_ohm_m2": 11.8}, "structure": {"cell": {"a": 8.701, "c": 4.233}, "sites": [["Ag", "8h", 0.3323, 0.3323, 0], ["Au", "8i", 0.3321, 0, 0], ["In", "2a", 0, 0, 0]], "relaxed_in": "r²SCAN", "starting_structure": "a calculated one from the Alexandria database"}, "ground_state": {"method": "r²SCAN", "program": "dft", "energy_above_hull_meV_per_atom": 28, "magnetic_order": "none"}, "notes_on_the_results": {"notes": ["The plasma frequency is 7.19 eV in the ab plane and 7.43 along c, with a root mean square of 7.27. On their own k-mesh, these sums have 0.27 states per eV and atom at the Fermi level.", "The resistivity times λ is 11.8 × 10⁻¹⁶ Ω m² in the ab plane and 10.4 along c, with a harmonic mean of 11.3.", "The remaining notes are on the crystal's structure and ground state.", "Another structure of this formula, one from Alexandria in space group I4/mmm too but with its atoms arranged differently, lies 7 meV per atom below the crystal."]}, "run_times": {"this_property": ["r²SCAN single point with band energies (9 atoms, 320 k-points, bands at 78 k-points): 21 s on 4 vCPUs (AMD EPYC).", "r²SCAN single point with band energies, 10 runs (9 atoms, 320 k-points): from 11 s (bands at 134 k-points) to 21 s (bands at 828 k-points) on 16 vCPUs (AMD EPYC), summing to 2.7 min.", "BoltzTraP2, band interpolation and Boltzmann transport, 5 runs (9 atoms, 5 bands): from 12 s (357 irreducible k-points) to 36 s (2,112 irreducible k-points) on 4 vCPUs (Intel Xeon), summing to 91 s.", "Together these used 51 vCPU-minutes."]}}